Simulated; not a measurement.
{"material": "amorphous Nb₀.₈Y₀.₂O₂.₃ on Ga₂AsSb", "family": "amorphous insulators on silicon, germanium and other cubic channels", "design": {"channel": "Ga2AsSb", "host": "Nb", "guest": "Y", "share": 0.2, "nitrogen": 0}, "what": "one periodic stack of amorphous Nb₀.₈Y₀.₂O₂.₃ and Ga₂AsSb(001), with two interfaces", "formula": "Ga48Nb32Y8As20O104Sb20", "method": "A stack is periodic, with two abrupt interfaces on Ga₂AsSb(001), and has no native oxide, interlayer, hydrogen or fixed charge. Both of the channel's faces end in Ga. The insulator has just enough extra anions to take the electrons of the faces' cut bonds. The channel is an unstrained, ordered cell of eight atoms, and not a random alloy. The insulator was melted and quenched between the faces by the learned potential PET-MAD, with every mass set to 25 u, under restraints that keep the channel whole, its back bonds free of anions, the anions apart and the film unpolarised. Then r²SCAN relaxed it for up to about eight steps at one k-point, with the channel's inner planes held, and lined up the two sides by the potentials at their atoms. The insulator's edges are medians over 6 cells of the glass alone, which PET-MAD quenched and r²SCAN relaxed. They are from PBE0 with 1/ε∞ of exact exchange, in one snapshot of PET-MAD's zero-point and 300 K vibrations. The channel's edges are HSE06's at r²SCAN's lattice, with the valence edge raised as spin–orbit coupling raises r²SCAN's. The code is our DFT code, but for the channel's lattice and spin–orbit shift and the glass's ε∞, which are VASP's.", "check_against_measurements": {"summary": "This method failed its check, against internal photoemission from one group on 12 channels and photoemission from seven groups on silicon. Between channels, a change in the insulator's conduction edge over the channel's valence edge was 0.68 eV off (root mean square), where 0.5 was allowed and predicting no change gives 0.70. A change of insulator was 0.69 eV off for electrons, against 0.64, and 0.87 for holes, against 0.92. Without silica, both were about twice as far off as predicting no change. Against internal photoemission, the conduction edges of insulators other than silica lay 0.5 eV too low on silicon, on average, and 0.5 eV too high on germanium. Barriers for holes were 0.7 eV too high on average, and Al₂O₃'s and HfO₂'s on silicon 0.9 to 2.3 eV too high. Nine of the alloy channels weren't compared, SiGe among them. The channel's gap, which the barrier for electrons subtracts, is unchecked, as are the density, the permittivity and the bonds.", "properties": {}}, "caveats": ["The potential feels no long-range field, and it sets where the ions near the interface end up, and so the interface's dipole. Melting eight pairs again in r²SCAN moved their mean barriers by up to 0.7 eV, and the standard errors leave that out.", "A stack has a gap if r²SCAN gives it over 0.3 eV at its one k-point. The others are averaged in, and the mean is unsound if they are the majority.", "By our own rule, a cell is partly crystallised if its cations' strongest Bragg peak is over half a perfect crystal's. Glassy ones have 0.15 to 0.4 of it, and some lie between.", "The hybrid's gaps of these glasses can miss those of real films by about 2 eV either way. Silica's is 9.9 eV against a measured 8.9 (Afanas'ev and Stesmans, 2000)."], "this_stack": {"electron_barrier_ev": 1.304, "hole_barrier_ev": 3.593, "r2scan_gap_at_one_k_point_ev": 1.131}, "mean_of_all_stacks": {"electron_barrier_ev": 1.167, "hole_barrier_ev": 3.73, "percent_with_a_gap": 100.0}, "partly_crystallised": false, "strongest_bragg_peak_of_the_cations": 0.242, "mean_atom_of_the_channel_faces": {"bonds_to_insulator_anions": 2.0, "bonds_to_insulator_cations": 0.062, "bonds_along_the_face": 0.0, "share_with_under_four_bonds": 0.062}, "largest_force_left_ev_angstrom": 0.354, "quench_ps": 13.8, "structure_from_learned_potential": {"lattice_angstrom": [[11.814, 0.0, 0.0], [0.0, 11.814, 0.0], [0.0, 0.0, 35.318]], "sites_fractional": [["Ga", 0.9676, 0.9521, 0.4172], ["Ga", 0.3025, 0.2873, 0.4171], ["Ga", 0.0332, 0.5243, 0.428], ["Ga", 0.219, 0.7462, 0.4245], ["Ga", 0.5534, 0.9923, 0.4191], ["Ga", 0.7128, 0.2441, 0.4242], ["Ga", 0.5379, 0.5513, 0.4139], ["Ga", 0.7567, 0.7579, 0.4047], ["As", 0.1401, 0.3846, 0.3833], ["Sb", 0.3835, 0.109, 0.3816], ["As", 0.1185, 0.87, 0.3769], ["Sb", 0.3714, 0.646, 0.3775], ["As", 0.6215, 0.382, 0.3784], ["Sb", 0.875, 0.1339, 0.3839], ["As", 0.6386, 0.8832, 0.3677], ["Sb", 0.8895, 0.6079, 0.376], ["Ga", 0.0154, 0.2536, 0.3391], ["Ga", 0.2383, 0.0007, 0.3365], ["Ga", 0.0088, 0.7457, 0.3343], ["Ga", 0.2475, 0.5068, 0.3363], ["Ga", 0.5043, 0.2476, 0.3368], ["Ga", 0.7546, 0.0165, 0.3331], ["Ga", 0.511, 0.7545, 0.3331], ["Ga", 0.7412, 0.497, 0.335], ["As", 0.125, 0.125, 0.2927], ["Sb", 0.375, 0.375, 0.2927], ["As", 0.125, 0.625, 0.2927], ["Sb", 0.375, 0.875, 0.2927], ["As", 0.625, 0.125, 0.2927], ["Sb", 0.875, 0.375, 0.2927], ["As", 0.625, 0.625, 0.2927], ["Sb", 0.875, 0.875, 0.2927], ["Ga", 0.0087, 0.0, 0.2509], ["Ga", 0.2413, 0.25, 0.2509], ["Ga", 0.0087, 0.5, 0.2509], ["Ga", 0.2413, 0.75, 0.2509], ["Ga", 0.5087, 0.0, 0.2509], ["Ga", 0.7413, 0.25, 0.2509], ["Ga", 0.5087, 0.5, 0.2509], ["Ga", 0.7413, 0.75, 0.2509], ["As", 0.125, 0.375, 0.2091], ["Sb", 0.375, 0.125, 0.2091], ["As", 0.125, 0.875, 0.2091], ["Sb", 0.375, 0.625, 0.2091], ["As", 0.625, 0.375, 0.2091], ["Sb", 0.875, 0.125, 0.2091], ["As", 0.625, 0.875, 0.2091], ["Sb", 0.875, 0.625, 0.2091], ["Ga", 0.0087, 0.25, 0.1672], ["Ga", 0.2413, 0.0, 0.1672], ["Ga", 0.0087, 0.75, 0.1672], ["Ga", 0.2413, 0.5, 0.1672], ["Ga", 0.5087, 0.25, 0.1672], ["Ga", 0.7413, 0.0, 0.1672], ["Ga", 0.5087, 0.75, 0.1672], ["Ga", 0.7413, 0.5, 0.1672], ["As", 0.125, 0.125, 0.1254], ["Sb", 0.375, 0.375, 0.1254], ["As", 0.125, 0.625, 0.1254], ["Sb", 0.375, 0.875, 0.1254], ["As", 0.625, 0.125, 0.1254], ["Sb", 0.875, 0.375, 0.1254], ["As", 0.625, 0.625, 0.1254], ["Sb", 0.875, 0.875, 0.1254], ["Ga", 0.0123, 0.9952, 0.0825], ["Ga", 0.2423, 0.2461, 0.0821], ["Ga", 0.0068, 0.5025, 0.0845], ["Ga", 0.2475, 0.7437, 0.0831], ["Ga", 0.5068, 0.0008, 0.0839], ["Ga", 0.7527, 0.2397, 0.0831], ["Ga", 0.5091, 0.5009, 0.0838], ["Ga", 0.7484, 0.7446, 0.0828], ["As", 0.1176, 0.376, 0.0443], ["Sb", 0.3736, 0.117, 0.0386], ["As", 0.1239, 0.8599, 0.0426], ["Sb", 0.3789, 0.6197, 0.0393], ["As", 0.6385, 0.3774, 0.046], ["Sb", 0.8901, 0.1225, 0.0377], ["As", 0.6311, 0.8775, 0.0448], ["Sb", 0.8803, 0.618, 0.0387], ["Ga", 0.9948, 0.2829, 0.9958], ["Ga", 0.2427, 0.9665, 0.9996], ["Ga", 0.0335, 0.7196, 0.9966], ["Ga", 0.2157, 0.5084, 0.0025], ["Ga", 0.5345, 0.2473, 0.0081], ["Ga", 0.7226, 0.0194, 0.0028], ["Ga", 0.5523, 0.721, 0.0074], ["Ga", 0.767, 0.4681, 0.9985], ["O", 0.488, 0.5174, 0.9492], ["O", 0.4261, 0.5577, 0.538], ["O", 0.1368, 0.8499, 0.5936], ["O", 0.678, 0.0871, 0.8203], ["O", 0.5026, 0.7699, 0.5128], ["O", 0.0034, 0.2568, 0.8467], ["O", 0.6302, 0.1376, 0.9056], ["O", 0.3105, 0.8619, 0.9674], ["O", 0.8827, 0.4654, 0.8051], ["O", 0.9875, 0.7278, 0.5045], ["O", 0.7154, 0.4656, 0.9461], ["Nb", 0.0736, 0.3885, 0.6688], ["Y", 0.3773, 0.7715, 0.8302], ["O", 0.6381, 0.5177, 0.5865], ["O", 0.76, 0.3304, 0.5585], ["Y", 0.8186, 0.4504, 0.6038], ["O", 0.8116, 0.5428, 0.6635], ["Nb", 0.5229, 0.4775, 0.8435], ["O", 0.4937, 0.7837, 0.7726], ["O", 0.1299, 0.6359, 0.4447], ["O", 0.285, 0.4043, 0.9703], ["O", 0.827, 0.6188, 0.7403], ["O", 0.9598, 0.7174, 0.6529], ["O", 0.0828, 0.261, 0.9522], ["O", 0.9591, 0.7894, 0.7258], ["Nb", 0.6417, 0.6034, 0.9345], ["O", 0.1584, 0.0535, 0.9673], ["Nb", 0.1948, 0.309, 0.7856], ["Y", 0.7119, 0.2881, 0.6976], ["O", 0.3027, 0.5111, 0.8991], ["O", 0.4369, 0.3526, 0.8174], ["O", 0.3892, 0.3309, 0.4569], ["Nb", 0.9058, 0.6194, 0.6936], ["Nb", 0.5024, 0.4621, 0.5739], ["O", 0.2673, 0.1828, 0.8176], ["O", 0.734, 0.9336, 0.8839], ["O", 0.9797, 0.3763, 0.6295], ["O", 0.9056, 0.0463, 0.8229], ["O", 0.7339, 0.916, 0.7704], ["O", 0.9628, 0.4774, 0.4718], ["O", 0.1286, 0.1593, 0.7659], ["Nb", 0.257, 0.587, 0.6148], ["O", 0.1298, 0.6133, 0.9794], ["O", 0.7036, 0.3076, 0.4713], ["O", 0.5187, 0.2606, 0.688], ["O", 0.6955, 0.6678, 0.7976], ["O", 0.7095, 0.4228, 0.7408], ["O", 0.6596, 0.6175, 0.9918], ["O", 0.0213, 0.5147, 0.7004], ["O", 0.2152, 0.4189, 0.8257], ["Nb", 0.6997, 0.2035, 0.5845], ["O", 0.7187, 0.3005, 0.6346], ["Nb", 0.6208, 0.7061, 0.4852], ["Nb", 0.4097, 0.896, 0.4889], ["O", 0.5372, 0.874, 0.4527], ["O", 0.3507, 0.7119, 0.597], ["O", 0.042, 0.4994, 0.8739], ["Nb", 0.6204, 0.0157, 0.8654], ["O", 0.9326, 0.0498, 0.7386], ["O", 0.2349, 0.48, 0.4988], ["Nb", 0.3871, 0.4667, 0.4947], ["O", 0.1994, 0.4625, 0.65], ["O", 0.6421, 0.1475, 0.9824], ["Nb", 0.5076, 0.0994, 0.9424], ["Y", 0.8023, 0.4371, 0.5058], ["O", 0.0037, 0.9537, 0.4679], ["O", 0.9018, 0.9295, 0.5389], ["O", 0.867, 0.1533, 0.9025], ["Nb", 0.0285, 0.9216, 0.73], ["Nb", 0.8459, 0.8523, 0.9267], ["O", 0.5132, 0.9718, 0.9718], ["O", 0.4782, 0.3594, 0.525], ["O", 0.7058, 0.1389, 0.739], ["O", 0.114, 0.9196, 0.6851], ["O", 0.3505, 0.945, 0.6233], ["Nb", 0.9371, 0.3941, 0.8507], ["Nb", 0.3011, 0.8608, 0.5874], ["O", 0.6475, 0.6651, 0.43], ["Nb", 0.9059, 0.8499, 0.4924], ["O", 0.3761, 0.7818, 0.8917], ["O", 0.3372, 0.0672, 0.743], ["Nb", 0.3845, 0.2502, 0.8537], ["O", 0.2956, 0.3344, 0.7495], ["O", 0.0561, 0.3593, 0.765], ["Nb", 0.0764, 0.8205, 0.6431], ["Nb", 0.9812, 0.2274, 0.7433], ["O", 0.5999, 0.1062, 0.6222], ["Nb", 0.3962, 0.4061, 0.934], ["O", 0.4294, 0.0501, 0.4832], ["O", 0.9585, 0.9295, 0.628], ["O", 0.4716, 0.1293, 0.8537], ["O", 0.8703, 0.2233, 0.7789], ["Nb", 0.9524, 0.0137, 0.5825], ["O", 0.3943, 0.4927, 0.612], ["Nb", 0.6295, 0.809, 0.7921], ["O", 0.5654, 0.8714, 0.8371], ["O", 0.4916, 0.2755, 0.9565], ["Y", 0.7524, 0.2757, 0.9293], ["O", 0.6779, 0.5767, 0.5054], ["O", 0.1325, 0.2573, 0.6933], ["O", 0.9502, 0.9313, 0.8939], ["O", 0.6155, 0.1238, 0.4377], ["Nb", 0.779, 0.0744, 0.7782], ["O", 0.4359, 0.5923, 0.8271], ["O", 0.1653, 0.5699, 0.5753], ["O", 0.8555, 0.8454, 0.4335], ["O", 0.5321, 0.7411, 0.9528], ["O", 0.1359, 0.9263, 0.769], ["O", 0.4747, 0.5634, 0.4623], ["O", 0.346, 0.9131, 0.5393], ["O", 0.2926, 0.8342, 0.4602], ["Y", 0.064, 0.5611, 0.519], ["Nb", 0.4291, 0.8497, 0.934], ["Y", 0.3167, 0.2101, 0.7024], ["O", 0.6253, 0.1468, 0.5429], ["O", 0.65, 0.4573, 0.8146], ["O", 0.4967, 0.9707, 0.9025], ["O", 0.2871, 0.2743, 0.899], ["O", 0.8581, 0.3411, 0.979], ["O", 0.8329, 0.1181, 0.5901], ["O", 0.5273, 0.3058, 0.5935], ["Nb", 0.1865, 0.1618, 0.9301], ["O", 0.7444, 0.7996, 0.4943], ["Nb", 0.1966, 0.5347, 0.862], ["O", 0.9558, 0.7879, 0.9569], ["Y", 0.5415, 0.2044, 0.492], ["O", 0.8175, 0.3745, 0.8809], ["O", 0.9147, 0.5027, 0.5506], ["Nb", 0.25, 0.039, 0.7837], ["O", 0.2133, 0.6715, 0.8407], ["O", 0.3506, 0.1076, 0.9381], ["Nb", 0.7574, 0.5196, 0.7771], ["O", 0.1187, 0.0977, 0.8877], ["O", 0.0743, 0.0894, 0.5749], ["O", 0.3196, 0.9429, 0.8158], ["O", 0.3514, 0.1812, 0.6438], ["Nb", 0.9599, 0.0788, 0.8705], ["O", 0.1871, 0.7004, 0.6482], ["O", 0.5939, 0.5658, 0.8851], ["O", 0.9062, 0.2884, 0.7028], ["O", 0.7756, 0.9459, 0.9601], ["O", 0.7529, 0.7165, 0.9207], ["Nb", 0.5002, 0.2159, 0.637], ["O", 0.4844, 0.3624, 0.8851]]}, "structure_after_r2scan": {"lattice_angstrom": [[11.814, 0.0, 0.0], [0.0, 11.814, 0.0], [0.0, 0.0, 35.318]], "sites_fractional": [["Ga", 0.9639, 0.946, 0.4152], ["Ga", 0.2956, 0.2802, 0.4142], ["Ga", 0.0266, 0.5152, 0.4256], ["Ga", 0.2102, 0.7394, 0.4239], ["Ga", 0.5393, 0.9819, 0.4167], ["Ga", 0.7036, 0.2294, 0.4227], ["Ga", 0.5274, 0.5364, 0.4107], ["Ga", 0.7471, 0.7496, 0.4034], ["As", 0.1369, 0.381, 0.3815], ["Sb", 0.3765, 0.1028, 0.3801], ["As", 0.1145, 0.8646, 0.3759], ["Sb", 0.3656, 0.6424, 0.3773], ["As", 0.6181, 0.3724, 0.3773], ["Sb", 0.8726, 0.129, 0.384], ["As", 0.6337, 0.8782, 0.3666], ["Sb", 0.8834, 0.6034, 0.3753], ["Ga", 0.0122, 0.2505, 0.3384], ["Ga", 0.2335, 0.996, 0.3355], ["Ga", 0.0044, 0.741, 0.3338], ["Ga", 0.2452, 0.5051, 0.3353], ["Ga", 0.5004, 0.2424, 0.3358], ["Ga", 0.7524, 0.0133, 0.3331], ["Ga", 0.5065, 0.7499, 0.3327], ["Ga", 0.7369, 0.4925, 0.3343], ["As", 0.125, 0.125, 0.2927], ["Sb", 0.375, 0.375, 0.2927], ["As", 0.125, 0.625, 0.2927], ["Sb", 0.375, 0.875, 0.2927], ["As", 0.625, 0.125, 0.2927], ["Sb", 0.875, 0.375, 0.2927], ["As", 0.625, 0.625, 0.2927], ["Sb", 0.875, 0.875, 0.2927], ["Ga", 0.0087, 0.0, 0.2509], ["Ga", 0.2413, 0.25, 0.2509], ["Ga", 0.0087, 0.5, 0.2509], ["Ga", 0.2413, 0.75, 0.2509], ["Ga", 0.5087, 0.0, 0.2509], ["Ga", 0.7413, 0.25, 0.2509], ["Ga", 0.5087, 0.5, 0.2509], ["Ga", 0.7413, 0.75, 0.2509], ["As", 0.125, 0.375, 0.2091], ["Sb", 0.375, 0.125, 0.2091], ["As", 0.125, 0.875, 0.2091], ["Sb", 0.375, 0.625, 0.2091], ["As", 0.625, 0.375, 0.2091], ["Sb", 0.875, 0.125, 0.2091], ["As", 0.625, 0.875, 0.2091], ["Sb", 0.875, 0.625, 0.2091], ["Ga", 0.0087, 0.25, 0.1672], ["Ga", 0.2413, 0.0, 0.1672], ["Ga", 0.0087, 0.75, 0.1672], ["Ga", 0.2413, 0.5, 0.1672], ["Ga", 0.5087, 0.25, 0.1672], ["Ga", 0.7413, 0.0, 0.1672], ["Ga", 0.5087, 0.75, 0.1672], ["Ga", 0.7413, 0.5, 0.1672], ["As", 0.125, 0.125, 0.1254], ["Sb", 0.375, 0.375, 0.1254], ["As", 0.125, 0.625, 0.1254], ["Sb", 0.375, 0.875, 0.1254], ["As", 0.625, 0.125, 0.1254], ["Sb", 0.875, 0.375, 0.1254], ["As", 0.625, 0.625, 0.1254], ["Sb", 0.875, 0.875, 0.1254], ["Ga", 0.0088, 0.9995, 0.0825], ["Ga", 0.2384, 0.2503, 0.0821], ["Ga", 0.0039, 0.5063, 0.0842], ["Ga", 0.2441, 0.7474, 0.083], ["Ga", 0.5023, 0.0056, 0.084], ["Ga", 0.7495, 0.2439, 0.0833], ["Ga", 0.505, 0.5057, 0.0838], ["Ga", 0.7444, 0.749, 0.0827], ["As", 0.116, 0.382, 0.043], ["Sb", 0.3694, 0.1235, 0.0379], ["As", 0.1213, 0.8671, 0.0421], ["Sb", 0.3738, 0.6242, 0.0384], ["As", 0.637, 0.3849, 0.0461], ["Sb", 0.8863, 0.1282, 0.0372], ["As", 0.6268, 0.8852, 0.0444], ["Sb", 0.8776, 0.6257, 0.0383], ["Ga", 0.9886, 0.29, 0.9958], ["Ga", 0.2384, 0.9768, 0.9988], ["Ga", 0.0289, 0.7316, 0.9963], ["Ga", 0.2099, 0.5183, 0.0008], ["Ga", 0.5284, 0.2582, 0.0089], ["Ga", 0.7161, 0.029, 0.003], ["Ga", 0.5416, 0.7338, 0.0076], ["Ga", 0.7652, 0.4759, 0.9985], ["O", 0.4823, 0.5324, 0.9512], ["O", 0.4139, 0.5439, 0.536], ["O", 0.1632, 0.8578, 0.6051], ["O", 0.6747, 0.1089, 0.82], ["O", 0.5009, 0.7525, 0.5097], ["O", 0.9977, 0.2839, 0.8469], ["O", 0.6234, 0.1565, 0.9054], ["O", 0.305, 0.8718, 0.9664], ["O", 0.874, 0.4889, 0.8065], ["O", 0.9781, 0.717, 0.5058], ["O", 0.711, 0.4823, 0.9469], ["Nb", 0.0496, 0.3732, 0.6666], ["Y", 0.3705, 0.8065, 0.8289], ["O", 0.6188, 0.5029, 0.586], ["O", 0.7463, 0.316, 0.5552], ["Y", 0.8008, 0.4373, 0.5991], ["O", 0.7798, 0.5047, 0.6634], ["Nb", 0.5102, 0.5095, 0.8446], ["O", 0.4836, 0.8172, 0.7691], ["O", 0.1174, 0.6302, 0.4432], ["O", 0.2751, 0.422, 0.9649], ["O", 0.8233, 0.6253, 0.7375], ["O", 0.9206, 0.7202, 0.6609], ["O", 0.0793, 0.2704, 0.9523], ["O", 0.9551, 0.8172, 0.7439], ["Nb", 0.6393, 0.623, 0.9361], ["O", 0.1545, 0.0605, 0.9648], ["Nb", 0.1878, 0.3409, 0.7831], ["Y", 0.7039, 0.3168, 0.6934], ["O", 0.3176, 0.522, 0.8906], ["O", 0.4166, 0.394, 0.8192], ["O", 0.3839, 0.3215, 0.4538], ["Nb", 0.8773, 0.5962, 0.6895], ["Nb", 0.4859, 0.4446, 0.5712], ["O", 0.2684, 0.2196, 0.8147], ["O", 0.7269, 0.9528, 0.8834], ["O", 0.9638, 0.3629, 0.6252], ["O", 0.9017, 0.0682, 0.8218], ["O", 0.7218, 0.9426, 0.7675], ["O", 0.9557, 0.4632, 0.4688], ["O", 0.1196, 0.1847, 0.7693], ["Nb", 0.2365, 0.5591, 0.6135], ["O", 0.1231, 0.6241, 0.9784], ["O", 0.6925, 0.2918, 0.4698], ["O", 0.5118, 0.2771, 0.6842], ["O", 0.6852, 0.6903, 0.7908], ["O", 0.6989, 0.4386, 0.7429], ["O", 0.653, 0.6341, 0.9923], ["O", 0.0076, 0.5089, 0.6939], ["O", 0.1928, 0.4606, 0.8198], ["Nb", 0.6875, 0.1882, 0.5816], ["O", 0.7046, 0.292, 0.6312], ["Nb", 0.6102, 0.6782, 0.4817], ["Nb", 0.4031, 0.8812, 0.4885], ["O", 0.5226, 0.8634, 0.4499], ["O", 0.3346, 0.6864, 0.6057], ["O", 0.0432, 0.5263, 0.8755], ["Nb", 0.6147, 0.0354, 0.8648], ["O", 0.9275, 0.07, 0.739], ["O", 0.2252, 0.4682, 0.4944], ["Nb", 0.3767, 0.4544, 0.4917], ["O", 0.1876, 0.4341, 0.6498], ["O", 0.6345, 0.1575, 0.9829], ["Nb", 0.5042, 0.1147, 0.9427], ["Y", 0.796, 0.4182, 0.5019], ["O", 0.0009, 0.9339, 0.4659], ["O", 0.8598, 0.9232, 0.5305], ["O", 0.8589, 0.175, 0.9001], ["Nb", 0.0242, 0.9384, 0.7321], ["Nb", 0.8438, 0.8691, 0.9265], ["O", 0.5086, 0.9828, 0.9706], ["O", 0.462, 0.3448, 0.5228], ["O", 0.7016, 0.1673, 0.7379], ["O", 0.0861, 0.9018, 0.6831], ["O", 0.4014, 0.9239, 0.6211], ["Nb", 0.9358, 0.4219, 0.8521], ["Nb", 0.3204, 0.8426, 0.5915], ["O", 0.6375, 0.6491, 0.4259], ["Nb", 0.8955, 0.8327, 0.4877], ["O", 0.3727, 0.805, 0.8902], ["O", 0.3349, 0.107, 0.7405], ["Nb", 0.3829, 0.2745, 0.8539], ["O", 0.2826, 0.3663, 0.7452], ["O", 0.0473, 0.3796, 0.7611], ["Nb", 0.0574, 0.8059, 0.6415], ["Nb", 0.9753, 0.2416, 0.743], ["O", 0.5959, 0.0966, 0.6222], ["Nb", 0.3977, 0.421, 0.9331], ["O", 0.4198, 0.0361, 0.4852], ["O", 0.9463, 0.8895, 0.6138], ["O", 0.4698, 0.1532, 0.8511], ["O", 0.8648, 0.2452, 0.7786], ["Nb", 0.9256, 0.9944, 0.5732], ["O", 0.3742, 0.4626, 0.6088], ["Nb", 0.6198, 0.8342, 0.7887], ["O", 0.5605, 0.8935, 0.8349], ["O", 0.4897, 0.2925, 0.9569], ["Y", 0.7452, 0.2955, 0.9284], ["O", 0.6667, 0.5504, 0.5034], ["O", 0.1137, 0.2468, 0.6937], ["O", 0.943, 0.9519, 0.8933], ["O", 0.604, 0.1119, 0.436], ["Nb", 0.7711, 0.0984, 0.7768], ["O", 0.4423, 0.6331, 0.8253], ["O", 0.1564, 0.5459, 0.5714], ["O", 0.8489, 0.8408, 0.43], ["O", 0.526, 0.7552, 0.9524], ["O", 0.1458, 0.9576, 0.7657], ["O", 0.469, 0.5517, 0.4603], ["O", 0.346, 0.8798, 0.5406], ["O", 0.2822, 0.8239, 0.4608], ["Y", 0.0525, 0.5472, 0.5159], ["Nb", 0.4252, 0.8662, 0.9338], ["Y", 0.3084, 0.2408, 0.6981], ["O", 0.6178, 0.1282, 0.5403], ["O", 0.6399, 0.485, 0.817], ["O", 0.491, 0.9904, 0.9015], ["O", 0.2831, 0.287, 0.8971], ["O", 0.8531, 0.3494, 0.9781], ["O", 0.8239, 0.108, 0.5892], ["O", 0.5179, 0.2855, 0.5895], ["Nb", 0.1821, 0.1737, 0.9296], ["O", 0.7396, 0.767, 0.4858], ["Nb", 0.1947, 0.5625, 0.8607], ["O", 0.9528, 0.8055, 0.9567], ["Y", 0.5296, 0.1907, 0.49], ["O", 0.8176, 0.4009, 0.8826], ["O", 0.9025, 0.4881, 0.5476], ["Nb", 0.2515, 0.074, 0.7819], ["O", 0.2106, 0.7006, 0.8408], ["O", 0.3471, 0.1255, 0.9387], ["Nb", 0.7468, 0.5376, 0.7781], ["O", 0.1137, 0.1158, 0.886], ["O", 0.0509, 0.0567, 0.561], ["O", 0.3218, 0.9813, 0.815], ["O", 0.3489, 0.1727, 0.6435], ["Nb", 0.9541, 0.0987, 0.8695], ["O", 0.1357, 0.6648, 0.6422], ["O", 0.5811, 0.5884, 0.8878], ["O", 0.9002, 0.302, 0.7008], ["O", 0.7708, 0.9612, 0.9594], ["O", 0.7513, 0.7322, 0.9208], ["Nb", 0.4976, 0.2085, 0.6358], ["O", 0.4886, 0.3763, 0.885]]}, "definitions": "The barrier for holes is the channel's valence edge less the insulator's, and that for electrons is the insulator's conduction edge less the channel's. By our own rule, the glass's valence edge passes over one filled level for every 20 anions, which in oxides usually puts it 0.2 to 0.7 eV under the highest, and with nitrogen can put it further. Its conduction edge passes over up to as many empty levels that are spread over fewer than ten atoms.", "run_times": ["r²SCAN and HSE06 on the channel's crystal in our DFT code (8 atoms): 91 s on 16 vCPUs (AMD EPYC).", "melt, quench and vibrations of the glass with PET-MAD, 6 runs (99 atoms): 2,454 to 2,585 s each on 4 vCPUs (AMD EPYC).", "r²SCAN relaxation of the glass in our DFT code, 6 runs (99 atoms): 217 to 1,347 s each on 16 vCPUs (AMD EPYC, Intel Xeon).", "levels of the glass in our DFT code, once with HSE06 and twice with dielectric-dependent PBE0, 6 runs (99 atoms): 314 to 1,065 s each on 16 vCPUs (AMD EPYC, Intel Xeon).", "melt and quench of the insulator on the channel with PET-MAD, 10 runs (232 atoms): 1,134 to 1,478 s each on 16 vCPUs (AMD EPYC).", "r²SCAN relaxation of the stack in our DFT code, 10 runs (232 atoms): 359 to 1,336 s each on 16 vCPUs (AMD EPYC, Intel Xeon)."]}